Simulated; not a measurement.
{"formula": "CeMn2Ge2", "space_group": "I4/mmm", "property": "altermagnetism and spin splitting", "method": {"name": "r²SCAN", "program": "dft", "known_error": "Its classing of a given order agreed with a second analysis for all 137 antiferromagnets in our tests, so it is as sure as the calculated order and structure."}, "notes": ["In the calculated order, Mn spins are opposed in all of the Mn–Mn pairs at 2.92 Å and in none at 4.13 Å. In the calculated order, Ce spins are parallel out to 5.84 Å, and opposed in all of the Ce–Ce pairs at 6.29 Å and in none at 8.26 Å. The real crystal's pattern can be another.", "The remaining notes are on the crystal's structure and ground state.", "r²SCAN leaves the 4f electron of trivalent Ce at the Fermi level, which can make an insulator a metal. A partly filled 4f shell has several states in r²SCAN, and a calculation can end in one that is up to 0.1 eV per atom above the lowest.", "r²SCAN can give a metal moments that are too large, or that the real one lacks, and can choose the wrong order.", "r²SCAN's large moments on Mn made several metals' volumes over 5% too large in our tests."], "caution": "The crystal's structure or ground state is in some doubt; see the notes after the results.", "structure": {"cell": {"a": 4.132, "c": 11.138}, "sites": [["Ce", "2a", 0, 0, 0], ["Mn", "4d", 0, 0.5, 0.25], ["Ge", "4e", 0, 0, 0.3821]], "relaxed_in": "r²SCAN", "starting_structure": "a calculated one from the Materials Project"}, "values": {"is_altermagnet": false, "largest_spin_moment_within_a_sphere_μB": 3.65}, "ground_state": {"method": "r²SCAN", "program": "dft", "energy_above_hull_meV_per_atom": 0, "magnetic_order": "antiferromagnetic"}, "notes_on_the_results": {"notes": ["It isn't an altermagnet, since a translation takes one spin's atoms to the other's, which makes the two spins' bands the same at every k-point. None of the orders that were searched is one.", "The remaining notes are on the crystal's structure and ground state.", "In its magnetic order, a distortion strains the crystal by up to 0.5% and shifts atoms by up to 0.02 Å, which is averaged out in the structure that is given."]}}